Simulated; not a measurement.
{"formula": "Cr2MnNi9", "space_group": "P4/mmm", "property": "magnetic ground state among collinear orders", "method": {"name": "r²SCAN", "program": "dft", "known_error": "On metals of V to Ni other than oxides and halides in our tests, it told rightly whether a magnet has a net moment or is an antiferromagnet in 82 of 96, made strong magnets' net moments 14% too large on average, and gave moments to 13 of 22 that have no magnetic order. Its competing phases and elements may have used any of our builds. Put on one zero, their energies agreed within 0.13 meV per atom in nine of ten, but about one magnetic run in fifty ended in another state."}, "notes": ["The moments are spins alone, and a site's is that within a sphere whose radius is about 0.4 of its atom's shortest bond.", "A label such as Ni1 counts that element's sites, in the structure's order.", "The polarisation is averaged over about 0.1 eV.", "Moments that are too large can reverse the polarisation's sign, as they do in iron.", "r²SCAN puts the magnetic metals Cr, Fe and Co too low in energy beside many of their compounds, so one that has been made can seem unstable, most of all where that element is among its competing phases.", "In our tests r²SCAN made most magnetic metals' net moments too large, a few by over half. A weak moment can be several times too large, and even a large one may not be real."], "caution": "Some of these results are doubtful; see the notes after them.", "values": {"magnetic_order": "ferromagnetic", "kind_of_order_is_decided_in_this_method": true, "net_moment_μB_per_formula_unit": 12.66, "magnetisation_T": 1.11, "site_moments_μB": {"Cr": 2.47, "Mn": 3.58, "Ni1": 0.75, "Ni2": 0.27, "Ni3": 0.37, "Ni4": 0.56}, "spin_polarisation_at_fermi_level_percent": 28, "list_of_orders": [{"order": "parallel spins", "energy_meV_per_magnetic_atom": 0}, {"order": "spins opposed in none of the Mn–Mn pairs at 3.53 Å, 1/10 of the Cr–Cr pairs at 3.53 Å and half of the Cr–Mn pairs at 3.54 Å", "energy_meV_per_magnetic_atom": 17.8}, {"order": "spins opposed in none of the Mn–Mn pairs at 3.53 Å, 1/5 of the Cr–Cr pairs at 3.53 Å and none of the Cr–Mn pairs at 3.54 Å", "energy_meV_per_magnetic_atom": 21}, {"order": "Cr opposed to Mn (spins opposed in none of the Mn–Mn pairs at 3.53 Å, none of the Cr–Cr pairs at 3.53 Å and all of the Cr–Mn pairs at 3.54 Å)", "energy_meV_per_magnetic_atom": 24}, {"order": "spins opposed in all of the Mn–Mn pairs at 3.53 Å, all of the Cr–Cr pairs at 3.53 Å and all of the Cr–Mn pairs at 3.54 Å", "energy_meV_per_magnetic_atom": 42}]}, "structure": {"cell": {"a": 3.533, "c": 10.624}, "sites": [["Cr", "2g", 0, 0, 0.3335], ["Mn", "1a", 0, 0, 0], ["Ni", "1c", 0.5, 0.5, 0], ["Ni", "2e", 0, 0.5, 0.5], ["Ni", "2h", 0.5, 0.5, 0.3345], ["Ni", "4i", 0, 0.5, 0.1681]], "relaxed_in": "r²SCAN", "starting_structure": "a calculated one from the Alexandria database"}, "ground_state": {"method": "r²SCAN", "program": "dft", "energy_above_hull_meV_per_atom": 24}, "notes_on_the_results": {"notes": ["By their coarse meshes of k-points, the list's energies can be several meV off.", "This is the lowest state found from 14 collinear starts. The list's distances and energies, per magnetic atom, are from rougher runs with fewer k-points, on the structure relaxed from parallel spins. With the two compared states relaxed and with the full k-points, the best other state of short period (spins opposed in none of the Mn–Mn pairs at 3.53 Å, 1/5 of Cr–Cr at 3.53 Å and none of Cr–Mn at 3.54 Å) lies 18.9 meV per magnetic atom higher. An order that turns over less often, as with two layers up and two down, or unevenly, as with one spin in four, lies closer to parallel spins, at +15.3 meV per magnetic atom with the full k-points, but isn't counted as the best other state. The list leaves out further states, from +49 up. The atoms that count as magnetic here are all of the Cr, all of the Mn and 5/9 of the Ni."]}}